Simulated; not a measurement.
{"formula": "BAs", "space_group": "F-43m", "property": "the electronic and static permittivities, Born charges and optical vibrations at Γ", "method": {"name": "the dielectric response, starting from the crystal as relaxed in r²SCAN+D4", "program": "our DFT code", "run_in": "r²SCAN+D4", "as_run": ["Our DFT code calculated the response to a field by perturbation theory in r²SCAN, and the vibrations at Γ from displacements in r²SCAN+D4, for the relaxed crystal."], "by_quantity": ["birefringence: r²SCAN, of the electrons alone, at long wavelengths; in size", "electronic permittivity: r²SCAN", "refractive index: r²SCAN, of the electrons alone, at long wavelengths"], "in_general": "Perturbation theory gives the electronic permittivity and, except in most magnets, the Born charges. Where it can't take the ground state's functional, another stands in. Harmonic vibrations give the ions' part. Against measurements, r²SCAN's electronic permittivity was typically 5% off (HSE06's 2%), at worst 31% high or 66% low, and the top frequency 3%. Across 120 crystals, r²SCAN's static permittivity was typically 4% off below 20, and 21% above. Our DFT code gives the electrons' response and force constants. A repeat uses VASP. Our own scripts take slopes where runs give only forces or Berry phases, impose symmetry and sum rules, find the modes, and apply Gonze and Lee's formulas."}, "notes": ["Our DFT code calculated the response to a field by perturbation theory in r²SCAN, and the vibrations at Γ from displacements in r²SCAN+D4, for the relaxed crystal."], "structure": {"cell": {"a": 4.766}, "sites": [["B", "4a", 0, 0, 0], ["As", "4c", 0.25, 0.25, 0.25]], "relaxed_in": "r²SCAN+D4", "starting_structure": "a measured one from the Crystallography Open Database"}, "values": {"electronic_permittivity": "9.28 (in r²SCAN)", "static_permittivity": 9.3, "refractive_index": "3.046 (in r²SCAN)", "birefringence": "0 (in r²SCAN)", "lowest_optical_vibration_at_Γ_in_cm⁻¹": 706, "highest_vibration_at_Γ_without_the_longitudinal_shift_in_cm⁻¹": 706, "highest_vibration_at_Γ_with_the_longitudinal_shift_in_cm⁻¹": 708}, "notes_on_the_results": {"notes": ["Electronic permittivity ε∞, with the ions held: 9.28. Well below the gap and above the vibrations, the mean gives a refractive index of 3.046.", "Born charges in e, as means over directions: B −0.40, As +0.40.", "Static permittivity, with the ions free and the cell held: 9.34. The ions' part comes from the vibration at 706 cm⁻¹, whose kinetic energy is 87% B and 13% As.", "Optical vibrations at Γ, without the longitudinal shift, in cm⁻¹: 706* (×3). Those marked * are infrared-active. With the field that a long polar wave brings, the highest frequency in any direction is 708 cm⁻¹."]}, "run_times": {"this_calculation": ["Our DFT code, r²SCAN+D4 finite-difference Γ-point phonons with their ground state (2 atoms, 7×7×7 k-mesh): 8 s on 4 vCPUs (Intel Xeon).", "Our DFT code, r²SCAN DFPT permittivity and Born charges with their ground state (2 atoms, 7×7×7 k-mesh, 8×8×8 k-mesh for the field's response in a reduced basis): 36 s on 4 vCPUs (Intel Xeon).", "Together these used 2.9 vCPU-minutes."]}}